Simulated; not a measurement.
{"subject": "Diffusion of one Cu adatom on Si(111), with one CH₃ on each top Si atom", "series": ["Adatoms on Si(111), with one CH₃ on each top Si atom, in which the adatom changes"], "substrate": "The cell has C₉H₃₆Si₅₄ and one adatom, in 11.53 × 11.53 Å at 120°, and is 26.4 Å high. The slab was cut from the bulk crystal, with 3 bilayers and an H-capped back. The lowest bilayer and its H are held. Its lattice constants are r²SCAN+rVV10's. The clean slab was relaxed in each semilocal method, also from one random shake, which found nothing lower by over 0.02 eV.", "method": {"r²SCAN+rVV10": "Plane-wave PAW in the DFT code, with a cutoff of 510 eV (the middle of a smooth one), 2 × 2 k-points centred on Γ, Gaussian smearing of 0.01 eV extrapolated to zero, and a dipole correction. Spin is collinear, with a free moment. Each site and saddle is converged to 0.03 eV/Å on DFT's own forces, and each saddle's DFT curvature along its path is negative or nearly zero, unless a doubt says otherwise. Forces had an SCF tolerance of 1e-6 eV an atom, which is looser than the default. Each energy had the default, and the program's search for lower electronic states.", "rev-vdW-DF2": "Converged in the same way in the same cell, with a cutoff of 510 eV. Its points began at r²SCAN+rVV10's, and it had no search of its own for other sites or paths.", "PBEsol": "Converged in the same way in the same cell, with a cutoff of 510 eV. Its points began at r²SCAN+rVV10's, and it had no search of its own for other sites or paths.", "HSE06+D3(BJ)": "Single points on r²SCAN+rVV10's structures, at 510 eV, with the search for lower electronic states. D3 has its published weights, under which its coefficients can jump along a path, so the barriers are HSE06's without it. Only each route's highest saddle was repeated.", "search": "The learned potential PET-MAD-S v1.6.0 and then PET-OMat-S v1.0.0, corrected to this case's 422 r²SCAN+rVV10 points, proposed the structures. From 8 unlike places it found 66 sites and traced 72 paths between sites. Exchange with the surface's atoms isn't covered. Those counts may include copies that differ only by a turn of a methyl group. Every energy here is DFT's, but which sites a saddle joins, and the stability of each point in other directions, rest on that corrected potential. Two uncorrected potentials also relaxed starts on and between the surface's caps. DFT tried 2 proposals of theirs, which gave no site under the lowest until then. Routes that stop at a minimum beneath the surface weren't sought.", "left_out": "The energies have no zero-point or thermal part, and no spin–orbit coupling. The cell is neutral, and the surface has no defects but those named."}, "known_errors": ["Against 87 measured barriers on flat faces, mostly of metals, r²SCAN+rVV10's median error is 26% (0.08 eV), more often too high than too low, which misses our mark of 20%. Between cases that share an adatom or a substrate and differ by over 0.1 eV, it has the right order in 169 of 186 pairs, with a mean error of 47% of the mean difference. The measurements have errors too, and those of different laboratories sometimes differ severalfold. Only 9 of them aren't on metals (Ge(001), Si(001), TiO2(110), graphene), and there the median error is 31% (0.09 eV), or 26% in PBEsol.", "Against 26 measured adsorption energies of metal atoms, nearly all on metals, r²SCAN+rVV10's median error is 26% (0.53 eV; always guessing the measured median gives 15%), and it binds too strongly in 21. That misses our mark of 10%.", "A harder search from other starts, begun on another potential, was made for 19 random cases of this sort (4 slower ones, on the less symmetric faces above all, had not ended, and may do worse). It changed 1 of 18 barriers by over 0.03 eV (+0.12 eV), and 3 more had a value in only one of the searches. Rearranged structures are only met by chance, and it met one over 0.1 eV below the usual search's lowest in 4 of those cases. In one its lowest site was 0.1 eV (3%) lower.", "Thicker or wider slabs of this sort weren't tried with an adatom."], "meanings": "An adsorption energy is from the clean slab and the free atom, and is negative where the atom binds. A barrier for hopping is the highest saddle on the lowest route that was found from the adatom's lowest site to a copy of it, less that site's energy. A structure counts as rearranged, and not as a site, if an atom of the slab has left its place, or if the adatom lies over 2 Å below where it would touch the slab from above (by covalent radii). The capping C isn't counted in that height, so a site may lie between the caps or under them. At a site no such C has come off the slab. Hydrogen isn't counted in that height, and at a site the hydrogens may have turned, and one may have left its atom, by up to 4.2 Å.", "doubts": ["Some of these results are doubtful; see the notes after them."], "energies_eV": {"adsorption energy at the search's lowest site, which is only metastable": {"r²SCAN+rVV10": -0.354, "PBEsol": -0.319, "HSE06+D3(BJ)": -0.142}, "adsorption energy in a structure with a surface bond to H opened": {"r²SCAN+rVV10": -0.431, "rev-vdW-DF2": -0.053, "PBEsol": -0.431}}, "not_found": ["rev-vdW-DF2 lacks a value where a point relaxed away to another place.", "r²SCAN+rVV10 has no barrier for hopping in the easiest direction, as its search ended with no route whose site and highest saddle it had both matched to converged ones."], "agreement_between_methods": ["The adsorption energy spans 0.212 eV among these 3 methods, or 78% of their mean size.", "The adsorption energy in a structure with a surface bond to H opened spans 0.378 eV among these 3 methods, or 124% of their mean size.", "They agree on the sign of each energy that more than one of them gives."], "sites_and_saddles_in_r²SCAN+rVV10": {"lowest site": {"nearest_neighbours_A": "1 H at 1.99, 1 H at 2.06, 1 C at 2.32", "height_over_the_clean_slab's_outermost_atom_A": 1.65, "most_displaced_atom_of_the_slab_but_any_H_that_keeps_its_bond": "Si, by 0.05 Å", "adatom's_Bader_charge_e": 0.01, "adatom's_Hirshfeld_moment_muB": 0.8, "cell's_moment_muB": 1.0, "highest_filled_and_lowest_empty_level_at_the_sampled_k_points_from_the_vacuum_eV": {"r²SCAN+rVV10": [-4.44, -3.33], "HSE06+D3(BJ)": [-4.35, -3.14]}, "atoms_around_the_adatom_A": "Cu 0.00 0.00 0.00; H 0.43 -0.86 -1.75; H 0.61 0.95 -1.72; C 1.05 0.00 -2.07; H -1.82 -0.11 -1.62; H 2.05 -0.10 -1.66; H -1.27 -2.37 -1.64; H -1.47 2.49 -1.64; C -2.83 0.00 -2.04; H 0.13 3.22 -1.64; H -3.25 0.93 -1.65; H 0.14 -3.44 -1.65; H 2.35 2.52 -1.64; H 2.55 -2.40 -1.64; H -3.43 -0.82 -1.65; C -0.87 -3.31 -2.04; C -0.88 3.32 -2.04; Si 1.05 0.00 -4.00"}, "structure with a surface bond to H opened": {"found": "Apart from the search, by a relaxation that began with the atom inside such a bond. Here one C–H bond has gone from 1.09 to 2.84 Å, with that H 1.52 Å from the adatom. Any other method relaxed this structure. The adatom then moved by 0.7 Å in rev-vdW-DF2, so the methods' structures may differ.", "nearest_neighbours_A": "1 H at 1.52, 1 C at 1.91", "height_over_the_clean_slab's_outermost_atom_A": 0.33, "most_displaced_atom_of_the_slab_but_any_H_that_keeps_its_bond": "H, by 1.94 Å, with its neighbours 1 Cu at 1.52 Å", "adatom's_Hirshfeld_moment_muB": 0.4, "atoms_around_the_adatom_A": "Cu 0.00 0.00 0.00; H 0.00 0.03 1.52; C 1.78 -0.01 -0.71; H -1.76 -0.90 -0.34; H -1.87 0.91 -0.32; C -2.28 -0.02 -0.75; H 0.10 -2.41 -0.31; H 2.27 0.88 -0.32; H 2.28 -0.90 -0.31; H 0.33 2.52 -0.32; Si 1.63 -0.02 -2.58; H -3.29 -0.09 -0.35; C -0.30 3.32 -0.71; C -0.32 -3.35 -0.71; H -1.31 3.18 -0.31; Si -2.25 -0.01 -2.67; Si -0.29 1.10 -3.39; H -1.33 -3.46 -0.32; H 2.54 3.19 -0.32; H 0.28 -4.17 -0.32"}}, "clean_surface": {"band_edges_on_a_Γ_centred_3x3_mesh_from_the_vacuum_eV": {"r²SCAN+rVV10": [-3.96, -2.72], "HSE06+D3(BJ)": [-4.23, -2.56]}, "the_same_at_the_k_points_of_the_adatom's_runs,_which_can_miss_the_edges": {"r²SCAN+rVV10": [-3.96, -2.73], "HSE06+D3(BJ)": [-4.23, -2.56]}}, "free_atom": {"moment_muB": {"r²SCAN+rVV10": 1.0, "rev-vdW-DF2": 1.0, "PBEsol": 1.0, "HSE06+D3(BJ)": 1.0}}, "notes_on_the_results": {"doubts": ["The search's lowest site opens no bond of the surface's caps. A separate start, with the atom inside one of the surface's bonds to H, ended with one C–H bond open, 0.08 eV lower in r²SCAN+rVV10. So any barriers are those of a metastable adatom, and the barrier to that reaction wasn't calculated.", "The search in r²SCAN+rVV10 stopped at its limit of paths or time, with rival routes untraced, so a barrier may be too high.", "A start on or between the caps led to a structure in which the atom has sunk or reacted with the surface, 1.91 eV under the lowest site in r²SCAN+rVV10. So any barriers are those of a metastable adatom."]}, "run_times": ["r²SCAN+rVV10 relaxation of a clean slab (99 atoms): 86 s on 16 vCPUs (AMD EPYC).", "search for sites and paths on the learned potential PET-MAD-S v1.6.0 (100 atoms): 232 s on 8 vCPUs (AMD EPYC).", "r²SCAN+rVV10 single points that steer the search in the DFT code, 109 runs (100 atoms): 32 to 311 s each on 16 vCPUs (AMD EPYC, AMD EPYC 9755, Intel Xeon, Intel Xeon 6975P-C).", "search for sites and paths on the learned potential PET-OMat-S v1.0.0, corrected to the DFT points so far (100 atoms): 6,364 s on 8 vCPUs (AMD EPYC).", "search for sites and paths on the learned potential PET-OMat-S v1.0.0, corrected to the DFT points so far, 11 runs (100 atoms): 5,780 to 14,026 s each on 16 vCPUs (AMD EPYC, Intel Xeon).", "r²SCAN+rVV10 points that settle a minimum, and its search for lower states, in the DFT code, 13 runs (100 atoms): 231 to 687 s each on 16 vCPUs (AMD EPYC, AMD EPYC 9755, Intel Xeon, Intel Xeon Platinum 8375C).", "r²SCAN+rVV10 points that settle a saddle, and its search for lower states, in the DFT code, 26 runs (100 atoms): 100 to 696 s each on 16 vCPUs (AMD EPYC, AMD EPYC 9755, Intel Xeon, Intel Xeon 6975P-C, Intel Xeon Platinum 8488C).", "search for sites between the caps, on the learned potential PET-MAD-S v1.6.0 (100 atoms): 55 s on 16 vCPUs (Intel Xeon).", "search for sites between the caps, on the learned potential PET-OMat-S v1.0.0 (100 atoms): 66 s on 16 vCPUs (Intel Xeon).", "r²SCAN+rVV10 single points that steer the search in the DFT code, 10 runs (100 atoms): 12 to 18 s each on one H100.", "r²SCAN+rVV10 points that settle a minimum, and its search for lower states, in the DFT code, 2 runs (100 atoms): 36 to 61 s each on one H100.", "r²SCAN+rVV10 points that settle a saddle, and its search for lower states, in the DFT code, 3 runs (100 atoms): 32 to 39 s each on one H100.", "r²SCAN+rVV10 single point of a clean slab, with the search for lower states, in the DFT code (99 atoms): 66 s on 16 vCPUs (AMD EPYC).", "r²SCAN+rVV10 states of a free atom in the DFT code (1 atoms): 30 s on 8 vCPUs (AMD EPYC).", "r²SCAN+rVV10 single point of a clean slab, for its band edges, in the DFT code (99 atoms): 8 s on one H200.", "rev-vdW-DF2 relaxation of a clean slab, 2 runs (99 atoms): 27 to 141 s each on 16 vCPUs (AMD EPYC).", "rev-vdW-DF2 points that settle a minimum, and its search for lower states, in the DFT code, 2 runs (100 atoms): 39 to 56 s each on one H100.", "PBEsol relaxation of a clean slab, 2 runs (99 atoms): 20 to 105 s each on 16 vCPUs (AMD EPYC, Intel Xeon).", "PBEsol points that settle a minimum, and its search for lower states, in the DFT code, 2 runs (100 atoms): 33 to 54 s each on one H100.", "rev-vdW-DF2 single point of a clean slab, with the search for lower states, in the DFT code (99 atoms): 82 s on 16 vCPUs (AMD EPYC).", "rev-vdW-DF2 states of a free atom in the DFT code (1 atoms): 20 s on 8 vCPUs (AMD EPYC).", "PBEsol single point of a clean slab, with the search for lower states, in the DFT code (99 atoms): 137 s on 16 vCPUs (Intel Xeon).", "PBEsol states of a free atom in the DFT code (1 atoms): 11 s on 8 vCPUs (AMD EPYC).", "HSE06+D3(BJ) single point of a clean slab, with the search for lower states, in the DFT code (99 atoms): 576 s on 32 vCPUs (AMD EPYC 9755).", "HSE06+D3(BJ) states of a free atom in the DFT code (1 atoms): 29 s on 8 vCPUs (AMD EPYC).", "HSE06+D3(BJ) single point of a clean slab, for its band edges, in the DFT code (99 atoms): 78 s on 32 vCPUs (AMD EPYC 9755).", "HSE06+D3(BJ) single points, with the search for lower states, in the DFT code (100 atoms): 28 s on one H100."]}